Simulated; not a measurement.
{"formula": "P", "space_group": "P-3m1", "property": "electric field gradients and quadrupole couplings", "method": {"name": "r²SCAN+rVV10", "program": "dft", "known_error": "In our tests on 74 crystals, 83 quadrupole couplings of various elements lay typically 10% from the measured ones, and within 25% four times in five, though small ones can be far off."}, "notes": ["The gradients are for atoms at rest. Vzz is the tensor's principal value of largest size."], "caution": "The crystal's structure or ground state is in some doubt; see the notes after the results.", "structure": {"cell": {"a": 3.27, "c": 4.658}, "sites": [["P", "2d", "1/3", "2/3", 0.1317]], "relaxed_in": "r²SCAN+rVV10", "starting_structure": "a calculated one from the Alexandria database"}, "values": {"sites": {"P": {"Vzz_1e21_V_per_m2": -6.91, "asymmetry": 0.0, "Vzz_axis": "along c"}}}, "ground_state": {"method": "r²SCAN+rVV10", "program": "dft", "energy_above_hull_meV_per_atom": 53, "magnetic_order": "none"}, "notes_on_the_results": {"notes": ["By Löwdin's projections, P's p orbital along the axis of Vzz holds 1.29 electrons, and the two across it 0.97 each on average. These counts move charge from anions to cations, so they compare only between sites with like neighbours, and to about 0.03 electron. In our tests such counts followed large changes of a gradient, but not always those of about 10%.", "The remaining notes are on the crystal's structure and ground state.", "The crystal lies 53 meV per atom above another structure of this formula, in space group P2/c.", "In r²SCAN+rVV10, a gap as narrow as this crystal's is often half the real one, or less."]}, "run_times": {"this_property": ["r²SCAN+rVV10 single point with electric field gradients (2 atoms, 972 k-points): 2 s on 4 vCPUs (AMD EPYC).", "r²SCAN+rVV10 single point (2 atoms, 972 k-points): 3 s on 4 vCPUs (AMD EPYC).", "Together these used 20 vCPU-seconds."]}}